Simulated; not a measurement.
{"material": "amorphous SiO₂/largely crystalline HfO₂ with an oxide layer of 50% Li and 50% U", "family": "dipole layers between amorphous silica and largely crystalline hafnia", "design": {"dopant": "Li", "codopant": "U", "share": 50}, "added_cations_1e14_per_cm2": {"Li": 3.63, "U": 3.63}, "method": "Learned potentials made this structure. NEP89 quenched the two films, and PET-MAD relaxed them, and then, with every mass set to 25 u, melted the middle of the stack at 5000 K, held it at 3200 K for 4.5 ps, cooled it to 1400 K in 9 ps and then to 100 K, and relaxed it. r²SCAN at 500 eV (PAW, Γ point, dipole correction) then relaxed it for up to 12 steps, towards 0.12 eV/Å. Atoms tagged 0 stayed where the potentials put them, and those tagged 2 moved as one body. The undoped stacks' and crystalline oxides' values were calculated beforehand in the DFT code, with the same PAW files. A threshold shift is the vacuum step of a blank, which is the same stack with a layer of HfO₂, less this stack's.", "check_against_measurements": "This method missed its check: for six elements, differences between mean shifts were 0.32 V off, where 0.25 was allowed and predicting no change gives 0.44. That supports a large change's direction, and not its size. The other quantities are unchecked. No measured shift was compared for Li. No measured shift was compared for U.", "limits": "There is no silicon channel, gate metal or fixed charge, and the layer was put at the interface by hand. The potentials have no explicit long-range electrostatics. PET-MAD's energies favour large dipoles more than r²SCAN's do, so it probably exaggerates differences between layers. The slab's free faces can set its gap. The melt's height is fixed by an assumed volume for each oxide, which the added thickness mostly repeats.", "note": "This is one small glass. Its step scatters from glass to glass by 0.6 to 1.2 V, depending on the layer, so only the mean of many is a prediction. A state's shares are as the DFT code divides it among the atoms, and another division would give other shares.", "zero_of_the_shifts": "The blank only adds HfO₂ to HfO₂, which should shift nothing, yet its vacuum step lies 0.26 ± 0.05 V from that of the stack with no layer, for an unknown cause. So the zero of these shifts is unsure by about that much, and those from the blank were mostly more negative than the measured ones.", "threshold_shift_of_all_cells_V": {"mean": -0.603, "standard_error": 0.077, "cells": 122, "mean_from_the_stack_with_no_layer": -0.338}, "r2SCAN": {"vacuum_step_hafnia_less_silica_eV": -0.967, "slab_gap_eV": 1.89, "highest_filled_state_shares": {"O": 0.96, "Si": 0.0, "Hf": 0.04, "U": 0.0, "Li": 0.0}, "lowest_empty_state_shares": {"O": 0.08, "Si": 0.0, "Hf": 0.0, "U": 0.92, "Li": 0.0}, "threshold_shift_V": -0.71, "largest_force_left_eV_per_angstrom": 0.436, "dopants": {"Li": {"effective_coordination_number": 3.22, "oxygen_bond_angstrom": 2.015, "share_of_its_oxygens_on_Si": 0.5, "share_of_its_oxygens_on_Hf": 0.36}, "U": {"effective_coordination_number": 4.46, "oxygen_bond_angstrom": 2.002, "share_of_its_oxygens_on_Si": 0.29, "share_of_its_oxygens_on_Hf": 0.48}}, "Si_O_Si_bridges": 42, "oxygens_on_one_Si": 12, "O_O_bonds": 0}, "structure_from_the_learned_potentials": {"cell_angstrom": [10.5, 10.5, 29.0], "elements": "O O O O Si O O Si Si Si O O Si O O O O Si Si O O O O O Si Si O Si O O O O O Si Si Si O Si Si Si Si O O O O O O Si O O O O O O O O O O Si Si Si O O Si O O Si O O O Si O O O Hf O O Hf O O O Hf O O Hf O Hf Hf O O O O Hf Hf Hf O O O Hf Hf O O O O O O O Hf Hf Hf Hf O O Hf Hf O O O O Hf O O Hf Hf O Hf O Hf O O O Hf O O O O O O Hf O O O O O U O O O Li O O O O O O O O U U Li Li O Li O U O", "tags": "0100101111100111011011101001101010000000011100100110101000010000011011102121121212222122211211122112222222111111122211111211211212121212222212111111111111111111111111", "positions_angstrom": [[6.782, 2.084, 7.478], [8.476, 8.971, 10.729], [2.41, 1.189, 8.276], [6.141, 0.869, 5.239], [4.171, 6.29, 13.106], [6.708, 7.78, 6.507], [5.114, 7.284, 12.177], [0.135, 1.264, 11.437], [10.008, 5.205, 9.741], [4.947, 5.11, 15.848], [2.309, 3.507, 12.267], [4.824, 8.987, 5.36], [7.979, 6.825, 6.925], [4.599, 2.281, 12.323], [4.674, 6.244, 9.737], [0.875, 4.838, 10.581], [10.348, 5.186, 8.16], [2.519, 0.378, 9.689], [8.454, 7.616, 9.871], [9.706, 1.882, 7.881], [1.501, 1.165, 10.635], [2.523, 6.871, 19.944], [9.808, 6.78, 10.288], [5.014, 4.557, 7.676], [5.356, 10.32, 10.79], [10.426, 5.354, 6.545], [1.465, 5.712, 6.093], [0.821, 4.088, 12.039], [2.105, 9.343, 9.331], [2.702, 5.34, 8.371], [8.748, 4.421, 10.269], [10.083, 3.88, 5.988], [10.331, 2.781, 11.917], [9.359, 0.531, 8.715], [7.016, 2.098, 5.866], [4.957, 0.007, 5.967], [5.346, 5.989, 5.417], [6.513, 0.741, 8.335], [1.21, 9.049, 7.999], [5.143, 7.518, 6.027], [9.977, 2.309, 6.334], [5.463, 8.822, 10.116], [10.071, 2.012, 14.799], [0.276, 5.141, 13.114], [9.336, 6.486, 6.05], [7.905, 10.429, 8.354], [3.838, 0.298, 10.56], [2.366, 6.455, 7.244], [0.948, 1.643, 6.0], [5.932, 10.299, 12.277], [6.156, 0.943, 9.884], [7.331, 5.355, 7.114], [2.575, 1.567, 20.093], [8.602, 1.874, 5.526], [3.976, 3.72, 10.098], [1.222, 7.476, 7.789], [6.362, 3.542, 5.465], [3.753, 7.246, 6.89], [2.174, 0.802, 6.68], [5.545, 7.279, 10.606], [5.979, 4.816, 6.395], [10.334, 9.829, 8.274], [5.356, 10.391, 7.564], [4.13, 4.898, 8.992], [1.809, 9.721, 6.651], [2.619, 6.698, 13.0], [3.84, 3.571, 11.74], [3.577, 0.885, 5.859], [9.464, 0.975, 10.308], [4.416, 3.626, 15.436], [0.327, 0.666, 14.379], [8.545, 7.534, 8.245], [7.704, 5.597, 21.935], [9.469, 7.194, 20.156], [2.452, 6.716, 22.232], [4.741, 2.006, 17.646], [7.601, 7.536, 17.501], [9.454, 1.464, 22.233], [5.832, 6.734, 20.087], [7.702, 8.123, 21.743], [10.114, 9.93, 15.244], [4.202, 4.132, 23.332], [4.194, 2.876, 21.748], [5.952, 8.089, 23.694], [2.452, 1.467, 22.233], [7.23, 2.996, 12.566], [5.954, 6.715, 22.226], [4.202, 9.381, 23.329], [2.455, 5.282, 23.761], [0.269, 0.342, 12.763], [7.427, 9.05, 14.859], [0.699, 8.122, 21.745], [7.632, 0.621, 19.243], [0.74, 1.179, 19.37], [4.215, 2.548, 19.453], [5.956, 5.28, 23.755], [0.7, 2.873, 21.75], [10.237, 8.612, 17.728], [9.043, 2.095, 16.502], [5.953, 1.465, 22.231], [9.453, 2.837, 23.703], [2.45, 8.089, 23.701], [5.952, 0.029, 23.758], [2.454, 0.031, 23.759], [4.202, 0.35, 21.939], [7.702, 2.873, 21.747], [3.02, 0.159, 17.188], [8.685, 8.886, 16.418], [7.572, 7.499, 19.527], [4.164, 5.838, 19.232], [7.373, 3.78, 19.784], [3.022, 4.18, 19.066], [9.534, 4.08, 16.673], [0.702, 9.378, 23.33], [7.703, 9.377, 23.328], [9.453, 0.028, 23.76], [9.38, 1.039, 20.135], [7.969, 0.234, 17.248], [6.98, 9.343, 19.414], [8.255, 5.677, 16.778], [9.357, 6.94, 15.64], [7.703, 0.348, 21.941], [3.482, 1.715, 16.058], [1.299, 9.837, 16.792], [9.452, 8.086, 23.698], [0.742, 7.864, 19.473], [5.492, 4.213, 19.63], [7.704, 4.131, 23.328], [6.089, 1.67, 20.094], [9.452, 5.28, 23.757], [0.549, 6.099, 18.265], [0.703, 4.129, 23.334], [1.723, 8.168, 15.749], [5.952, 2.84, 23.699], [4.369, 5.77, 17.271], [0.703, 0.346, 21.94], [0.705, 5.595, 21.941], [2.451, 2.84, 23.705], [9.455, 6.714, 22.228], [4.194, 8.125, 21.745], [0.391, 3.193, 18.985], [4.202, 5.599, 21.94], [1.367, 9.738, 19.13], [1.825, 0.649, 15.015], [6.213, 1.888, 13.64], [8.186, 0.433, 13.107], [7.095, 6.791, 10.346], [0.096, 0.999, 17.461], [8.433, 2.823, 11.036], [1.562, 5.447, 15.718], [7.36, 2.122, 15.374], [0.136, 7.939, 13.191], [5.044, 0.934, 14.884], [6.584, 5.091, 16.018], [4.63, 6.202, 14.656], [7.928, 7.272, 12.838], [7.872, 2.58, 18.337], [8.031, 9.092, 12.918], [1.166, 4.411, 17.618], [0.876, 6.953, 11.574], [7.906, 5.467, 11.666], [8.006, 5.373, 18.834], [6.237, 1.169, 16.585], [1.96, 2.905, 16.739], [0.887, 6.795, 14.483], [4.536, 4.863, 12.403]]}, "structure_after_r2SCAN": {"cell_angstrom": [10.5, 10.5, 29.0], "elements": "O O O O Si O O Si Si Si O O Si O O O O Si Si O O O O O Si Si O Si O O O O O Si Si Si O Si Si Si Si O O O O O O Si O O O O O O O O O O Si Si Si O O Si O O Si O O O Si O O O Hf O O Hf O O O Hf O O Hf O Hf Hf O O O O Hf Hf Hf O O O Hf Hf O O O O O O O Hf Hf Hf Hf O O Hf Hf O O O O Hf O O Hf Hf O Hf O Hf O O O Hf O O O O O O Hf O O O O O U O O O Li O O O O O O O O U U Li Li O Li O U O", "tags": "0100101111100111011011101001101010000000011100100110101000010000011011102121121212222122211211122112222222111111122211111211211212121212222212111111111111111111111111", "positions_angstrom": [[6.782, 2.084, 7.478], [8.528, 9.027, 10.63], [2.41, 1.189, 8.276], [6.141, 0.869, 5.239], [4.291, 6.282, 12.973], [6.708, 7.78, 6.507], [5.14, 7.323, 12.062], [0.148, 1.229, 11.391], [10.018, 5.169, 9.746], [5.262, 5.134, 15.617], [2.425, 3.46, 12.225], [4.824, 8.987, 5.36], [7.979, 6.825, 6.925], [4.837, 2.326, 12.233], [4.722, 6.224, 9.7], [0.901, 4.801, 10.571], [10.348, 5.186, 8.16], [2.535, 0.362, 9.678], [8.498, 7.62, 9.87], [9.706, 1.882, 7.881], [1.533, 1.151, 10.635], [2.775, 6.776, 19.723], [9.834, 6.753, 10.278], [5.014, 4.557, 7.676], [5.354, 10.235, 10.698], [10.426, 5.354, 6.545], [1.465, 5.712, 6.093], [0.922, 4.027, 12.011], [2.105, 9.33, 9.33], [2.702, 5.34, 8.371], [8.771, 4.361, 10.263], [10.083, 3.88, 5.988], [10.417, 2.734, 11.927], [9.359, 0.531, 8.715], [7.016, 2.098, 5.866], [4.957, 0.007, 5.967], [5.346, 5.989, 5.417], [6.513, 0.741, 8.335], [1.21, 9.049, 7.999], [5.143, 7.518, 6.027], [9.977, 2.309, 6.334], [5.45, 8.791, 9.909], [10.252, 1.88, 14.692], [0.37, 5.009, 13.146], [9.336, 6.486, 6.05], [7.905, 10.429, 8.354], [3.843, 0.26, 10.561], [2.366, 6.455, 7.244], [0.948, 1.643, 6.0], [5.956, 10.017, 12.15], [6.146, 0.923, 9.881], [7.331, 5.355, 7.114], [2.84, 1.469, 19.856], [8.602, 1.874, 5.526], [3.988, 3.682, 10.042], [1.222, 7.476, 7.789], [6.362, 3.542, 5.465], [3.753, 7.246, 6.89], [2.174, 0.802, 6.68], [5.594, 7.297, 10.515], [5.979, 4.816, 6.395], [10.334, 9.829, 8.274], [5.356, 10.391, 7.564], [4.13, 4.898, 8.992], [1.809, 9.721, 6.651], [2.721, 6.587, 12.852], [3.948, 3.548, 11.676], [3.577, 0.885, 5.859], [9.476, 0.992, 10.288], [4.88, 3.632, 15.082], [0.507, 0.549, 14.252], [8.545, 7.534, 8.245], [7.962, 5.509, 21.702], [9.716, 7.116, 19.931], [2.71, 6.628, 21.999], [4.951, 1.869, 17.428], [7.806, 7.471, 17.285], [9.712, 1.376, 22.0], [6.095, 6.648, 19.861], [7.96, 8.035, 21.51], [10.383, 9.782, 15.103], [4.46, 4.044, 23.099], [4.452, 2.787, 21.516], [6.21, 8.0, 23.462], [2.71, 1.379, 22.0], [7.314, 3.641, 12.763], [6.212, 6.626, 21.994], [4.459, 9.293, 23.097], [2.713, 5.194, 23.528], [0.186, 0.211, 12.66], [7.601, 9.476, 14.812], [0.957, 8.034, 21.512], [7.868, 0.558, 19.086], [1.01, 1.036, 19.178], [4.469, 2.466, 19.223], [6.213, 5.192, 23.522], [0.958, 2.785, 21.518], [10.46, 8.505, 17.536], [9.312, 2.038, 16.429], [6.211, 1.377, 21.998], [9.711, 2.749, 23.47], [2.708, 8.001, 23.468], [6.21, -0.059, 23.525], [2.711, -0.057, 23.526], [4.46, 0.262, 21.706], [7.96, 2.784, 21.514], [3.349, -0.134, 16.896], [8.894, 8.801, 16.216], [7.814, 7.452, 19.315], [4.424, 5.753, 19.021], [7.615, 3.766, 19.609], [3.266, 4.115, 18.859], [9.824, 4.027, 16.496], [0.96, 9.29, 23.097], [7.961, 9.289, 23.095], [9.711, -0.061, 23.527], [9.657, 0.892, 19.921], [8.311, 0.181, 17.134], [7.188, 9.283, 19.192], [8.541, 5.618, 16.595], [9.528, 6.926, 15.424], [7.961, 0.26, 21.708], [3.718, 1.457, 15.889], [1.526, 9.669, 16.611], [9.71, 7.998, 23.465], [0.993, 7.737, 19.255], [5.734, 4.138, 19.393], [7.962, 4.043, 23.095], [6.313, 1.606, 19.883], [9.709, 5.192, 23.524], [0.783, 5.986, 18.043], [0.961, 4.041, 23.101], [1.992, 8.038, 15.556], [6.209, 2.752, 23.466], [4.659, 5.655, 17.061], [0.961, 0.258, 21.707], [0.962, 5.507, 21.708], [2.709, 2.751, 23.472], [9.712, 6.626, 21.995], [4.452, 8.037, 21.512], [0.669, 3.064, 18.712], [4.459, 5.511, 21.707], [1.657, 9.613, 18.88], [2.04, 0.55, 14.778], [6.362, 2.346, 13.73], [8.011, 0.924, 12.795], [7.149, 6.8, 10.371], [0.424, 0.896, 17.261], [8.515, 2.848, 11.239], [1.861, 5.348, 15.564], [7.578, 2.166, 15.368], [0.366, 7.828, 13.02], [5.3, 0.967, 14.671], [6.895, 5.119, 15.738], [4.819, 6.242, 14.499], [7.895, 7.69, 12.849], [8.2, 2.535, 18.244], [7.984, 9.483, 12.766], [1.466, 4.302, 17.394], [0.993, 7.056, 11.353], [7.725, 5.266, 11.618], [8.252, 5.326, 18.629], [6.6, 0.566, 16.14], [2.302, 2.799, 16.515], [1.064, 6.697, 14.328], [4.66, 4.858, 12.282]]}, "run_times": ["melt and quench of 2 cells with the learned potential PET-MAD, 64 runs (166 atoms): 2,204 to 5,526 s each on 4 vCPUs (AMD EPYC, Intel Xeon).", "r²SCAN relaxation, 127 runs (166 atoms): 460 to 5,782 s each on 16 vCPUs (AMD EPYC, Intel Xeon).", "HSE06 single point, 4 runs (166 atoms): 668 to 1,312 s each on 16 vCPUs (AMD EPYC, Intel Xeon)."]}